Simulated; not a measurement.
{"material": "amorphous Ta₀.₈Ga₀.₂O₂.₃ on 4H-SiC", "family": "amorphous insulators on GaN and silicon carbide", "design": {"channel": "4H-SiC", "host": "Ta", "guest": "Ga", "share": 0.2, "nitrogen": 0}, "what": "one periodic stack of amorphous Ta₀.₈Ga₀.₂O₂.₃ and 4H-SiC(0001), with two interfaces", "formula": "Ga6Ta24C120H24O81Si120", "method": "Quenched from the melt with the learned potential PET-MAD, and partly relaxed in r²SCAN with the channel's inner planes held. The barriers use this stack's line-up, HSE06 edges for the channel, and dielectric-dependent PBE0 edges for the vibrating glass. The channel is two mirrored halves, whose backs are capped with hydrogen and face each other across a gap.", "check_against_measurements": {"summary": "Barriers for holes were compared with 18 photoemission values from three groups, mostly of simple oxides on GaN. A change of insulator within one group's values was 0.63 eV off, against 1.03 eV for predicting no change, but among the metal oxides alone it was hardly better than predicting no change. Barriers for electrons failed the same check (1.6 eV off, no better than no change), and oxynitrides, the interface's own dipole and the other properties are unchecked.", "properties": {"barrier for holes": {"bar": "missed, with an error in a change of 0.63 eV, where 0.5 was allowed and predicting no change gives 1.03", "least_change_taken_as_resolved": "0.65 eV"}}, "failed": {"barrier for electrons": "an error in a change of 1.63 eV, against a bar of 0.50 and 1.60 for predicting no change"}}, "known_limit": "Against 12 measured cases on GaN and SiC, ten of this method's conduction edges were within about 0.8 eV, as often high as low. MgO's was about 3 eV too low, and that of an oxide of Al and Ti 1.5 eV too high. So a change in the barrier for electrons between insulators was no better than predicting none.", "caveats": ["By our own rule, a cell is partly crystallised if its cations' strongest Bragg peak is over half a perfect crystal's. Glassy ones have 0.15 to 0.4 of it, and some lie between.", "The hybrid's gaps of these glasses can miss those of real films by about 2 eV either way. Silica's is 9.9 eV against a measured 8.9 (Afanas'ev and Stesmans, 2000), and MgO's barriers on GaN are 2.3 eV for holes and 0.1 for electrons, against a measured 1.2 and 2.8 (Supardan and colleagues, 2019)."], "quench_ps": 13.8, "partly_crystallised": false, "strongest_bragg_peak_of_the_cations": 0.461, "barriers_ev": {"electrons": 0.39, "holes": 2.251}, "r2scan_gap_at_one_k_point_ev": 2.344, "largest_force_left_ev_angstrom": 0.138, "structure_from_learned_potential": {"lattice_angstrom": [[9.228, 5.328, 0.0], [-9.228, 5.328, 0.0], [0.0, 0.0, 46.445]], "sites_fractional": [["Si", 0.9952, 0.5024, 0.5916], ["Si", 0.168, 0.8387, 0.5896], ["Si", 0.0016, 0.0046, 0.5884], ["Si", 0.165, 0.3347, 0.5885], ["Si", 0.3328, 0.6668, 0.5908], ["Si", 0.3319, 0.1689, 0.5906], ["Si", 0.4976, 0.5033, 0.5905], ["Si", 0.6692, 0.8396, 0.591], ["Si", 0.4977, 0.0029, 0.5903], ["Si", 0.6682, 0.3406, 0.5905], ["Si", 0.836, 0.6714, 0.5884], ["Si", 0.8343, 0.1679, 0.5911], ["C", 0.1659, 0.6689, 0.578], ["C", 0.3333, 0.0041, 0.5762], ["C", 0.1681, 0.1698, 0.5757], ["C", 0.3321, 0.5019, 0.576], ["C", 0.4992, 0.8356, 0.5775], ["C", 0.4987, 0.3358, 0.5775], ["C", 0.6662, 0.6696, 0.5773], ["C", 0.8345, 0.003, 0.5759], ["C", 0.6665, 0.1702, 0.5778], ["C", 0.833, 0.5035, 0.5757], ["C", 0.0018, 0.8376, 0.5756], ["C", 0.9987, 0.3371, 0.5772], ["Si", 0.1664, 0.6667, 0.5365], ["Si", 0.3333, 0.0008, 0.5358], ["Si", 0.1671, 0.1671, 0.5354], ["Si", 0.3331, 0.5004, 0.5357], ["Si", 0.4998, 0.8337, 0.5364], ["Si", 0.4996, 0.3336, 0.5363], ["Si", 0.6663, 0.6671, 0.5362], ["Si", 0.8333, 0.0004, 0.5358], ["Si", 0.6667, 0.1673, 0.5365], ["Si", 0.8333, 0.5003, 0.5356], ["Si", 0.0003, 0.834, 0.5354], ["Si", 0.9995, 0.3341, 0.5363], ["C", 0.1667, 0.5, 0.5224], ["C", 0.3333, 0.8333, 0.5224], ["C", 0.1667, 1.0, 0.5224], ["C", 0.3333, 0.3333, 0.5224], ["C", 0.5, 0.6667, 0.5224], ["C", 0.5, 0.1667, 0.5224], ["C", 0.6667, 0.5, 0.5224], ["C", 0.8333, 0.8333, 0.5224], ["C", 0.6667, 1.0, 0.5224], ["C", 0.8333, 0.3333, 0.5224], ["C", 0.0, 0.6667, 0.5224], ["C", 0.0, 0.1667, 0.5224], ["Si", 0.1667, 0.5, 0.4816], ["Si", 0.3333, 0.8333, 0.4816], ["Si", 0.1667, 1.0, 0.4816], ["Si", 0.3333, 0.3333, 0.4816], ["Si", 0.5, 0.6667, 0.4816], ["Si", 0.5, 0.1667, 0.4816], ["Si", 0.6667, 0.5, 0.4816], ["Si", 0.8333, 0.8333, 0.4816], ["Si", 0.6667, 1.0, 0.4816], ["Si", 0.8333, 0.3333, 0.4816], ["Si", 0.0, 0.6667, 0.4816], ["Si", 0.0, 0.1667, 0.4816], ["C", 0.1667, 0.6667, 0.468], ["C", 0.3333, 0.0, 0.468], ["C", 0.1667, 0.1667, 0.468], ["C", 0.3333, 0.5, 0.468], ["C", 0.5, 0.8333, 0.468], ["C", 0.5, 0.3333, 0.468], ["C", 0.6667, 0.6667, 0.468], ["C", 0.8333, 0.0, 0.468], ["C", 0.6667, 0.1667, 0.468], ["C", 0.8333, 0.5, 0.468], ["C", 0.0, 0.8333, 0.468], ["C", 0.0, 0.3333, 0.468], ["Si", 0.1667, 0.6667, 0.4274], ["Si", 0.3333, 0.0, 0.4274], ["Si", 0.1667, 0.1667, 0.4274], ["Si", 0.3333, 0.5, 0.4274], ["Si", 0.5, 0.8333, 0.4274], ["Si", 0.5, 0.3333, 0.4274], ["Si", 0.6667, 0.6667, 0.4274], ["Si", 0.8333, 0.0, 0.4274], ["Si", 0.6667, 0.1667, 0.4274], ["Si", 0.8333, 0.5, 0.4274], ["Si", 0.0, 0.8333, 0.4274], ["Si", 0.0, 0.3333, 0.4274], ["C", 1.0, 0.5, 0.414], ["C", 0.1667, 0.8333, 0.414], ["C", 0.0, 0.0, 0.414], ["C", 0.1667, 0.3333, 0.414], ["C", 0.3333, 0.6667, 0.414], ["C", 0.3333, 0.1667, 0.414], ["C", 0.5, 0.5, 0.414], ["C", 0.6667, 0.8333, 0.414], ["C", 0.5, 1.0, 0.414], ["C", 0.6667, 0.3333, 0.414], ["C", 0.8333, 0.6667, 0.414], ["C", 0.8333, 0.1667, 0.414], ["Si", 1.0, 0.5, 0.3732], ["Si", 0.1667, 0.8333, 0.3732], ["Si", 0.0, 0.0, 0.3732], ["Si", 0.1667, 0.3333, 0.3732], ["Si", 0.3333, 0.6667, 0.3732], ["Si", 0.3333, 0.1667, 0.3732], ["Si", 0.5, 0.5, 0.3732], ["Si", 0.6667, 0.8333, 0.3732], ["Si", 0.5, 1.0, 0.3732], ["Si", 0.6667, 0.3333, 0.3732], ["Si", 0.8333, 0.6667, 0.3732], ["Si", 0.8333, 0.1667, 0.3732], ["C", 0.1667, 0.6667, 0.3596], ["C", 0.3333, 0.0, 0.3596], ["C", 0.1667, 0.1667, 0.3596], ["C", 0.3333, 0.5, 0.3596], ["C", 0.5, 0.8333, 0.3596], ["C", 0.5, 0.3333, 0.3596], ["C", 0.6667, 0.6667, 0.3596], ["C", 0.8333, 0.0, 0.3596], ["C", 0.6667, 0.1667, 0.3596], ["C", 0.8333, 0.5, 0.3596], ["C", 0.0, 0.8333, 0.3596], ["C", 0.0, 0.3333, 0.3596], ["H", 0.1667, 0.6667, 0.3366], ["H", 0.3333, 0.0, 0.3366], ["H", 0.1667, 0.1667, 0.3366], ["H", 0.3333, 0.5, 0.3366], ["H", 0.5, 0.8333, 0.3366], ["H", 0.5, 0.3333, 0.3366], ["H", 0.6667, 0.6667, 0.3366], ["H", 0.8333, 0.0, 0.3366], ["H", 0.6667, 0.1667, 0.3366], ["H", 0.8333, 0.5, 0.3366], ["H", 0.0, 0.8333, 0.3366], ["H", 0.0, 0.3333, 0.3366], ["Si", 0.0001, 0.5037, 0.0002], ["Si", 0.1621, 0.8312, 0.9985], ["Si", 0.0007, 0.0038, 0.0007], ["Si", 0.1634, 0.3339, 0.0001], ["Si", 0.3334, 0.6708, 0.0014], ["Si", 0.332, 0.1678, 0.9994], ["Si", 0.5028, 0.5034, 0.9997], ["Si", 0.6686, 0.8407, 0.9984], ["Si", 0.5005, 0.0045, 0.9985], ["Si", 0.6643, 0.3349, 0.0002], ["Si", 0.832, 0.666, 0.0001], ["Si", 0.831, 0.1678, 0.9992], ["C", 0.166, 0.6691, 0.0141], ["C", 0.3312, 0.999, 0.0121], ["C", 0.1672, 0.1698, 0.0134], ["C", 0.3334, 0.5015, 0.0129], ["C", 0.501, 0.8381, 0.0127], ["C", 0.4983, 0.3349, 0.0138], ["C", 0.6676, 0.672, 0.0128], ["C", 0.8341, 0.0033, 0.0135], ["C", 0.6651, 0.1683, 0.0133], ["C", 0.8324, 0.5003, 0.0138], ["C", 0.9986, 0.8345, 0.013], ["C", 0.9978, 0.335, 0.0131], ["Si", 0.1665, 0.6674, 0.0544], ["Si", 0.3331, 0.9995, 0.0535], ["Si", 0.167, 0.1675, 0.0541], ["Si", 0.3334, 0.4999, 0.054], ["Si", 0.5005, 0.8347, 0.0538], ["Si", 0.4996, 0.3335, 0.0541], ["Si", 0.667, 0.668, 0.0538], ["Si", 0.8333, 0.0004, 0.054], ["Si", 0.6662, 0.1668, 0.0539], ["Si", 0.8331, 0.4997, 0.0543], ["Si", 0.9998, 0.8334, 0.0539], ["Si", 0.9992, 0.3334, 0.054], ["C", 0.1667, 0.5, 0.0676], ["C", 0.3333, 0.8333, 0.0676], ["C", 0.1667, 1.0, 0.0676], ["C", 0.3333, 0.3333, 0.0676], ["C", 0.5, 0.6667, 0.0676], ["C", 0.5, 0.1667, 0.0676], ["C", 0.6667, 0.5, 0.0676], ["C", 0.8333, 0.8333, 0.0676], ["C", 0.6667, 1.0, 0.0676], ["C", 0.8333, 0.3333, 0.0676], ["C", 0.0, 0.6667, 0.0676], ["C", 0.0, 0.1667, 0.0676], ["Si", 0.1667, 0.5, 0.1084], ["Si", 0.3333, 0.8333, 0.1084], ["Si", 0.1667, 1.0, 0.1084], ["Si", 0.3333, 0.3333, 0.1084], ["Si", 0.5, 0.6667, 0.1084], ["Si", 0.5, 0.1667, 0.1084], ["Si", 0.6667, 0.5, 0.1084], ["Si", 0.8333, 0.8333, 0.1084], ["Si", 0.6667, 1.0, 0.1084], ["Si", 0.8333, 0.3333, 0.1084], ["Si", 0.0, 0.6667, 0.1084], ["Si", 0.0, 0.1667, 0.1084], ["C", 0.1667, 0.6667, 0.122], ["C", 0.3333, 0.0, 0.122], ["C", 0.1667, 0.1667, 0.122], ["C", 0.3333, 0.5, 0.122], ["C", 0.5, 0.8333, 0.122], ["C", 0.5, 0.3333, 0.122], ["C", 0.6667, 0.6667, 0.122], ["C", 0.8333, 0.0, 0.122], ["C", 0.6667, 0.1667, 0.122], ["C", 0.8333, 0.5, 0.122], ["C", 0.0, 0.8333, 0.122], ["C", 0.0, 0.3333, 0.122], ["Si", 0.1667, 0.6667, 0.1626], ["Si", 0.3333, 0.0, 0.1626], ["Si", 0.1667, 0.1667, 0.1626], ["Si", 0.3333, 0.5, 0.1626], ["Si", 0.5, 0.8333, 0.1626], ["Si", 0.5, 0.3333, 0.1626], ["Si", 0.6667, 0.6667, 0.1626], ["Si", 0.8333, 0.0, 0.1626], ["Si", 0.6667, 0.1667, 0.1626], ["Si", 0.8333, 0.5, 0.1626], ["Si", 0.0, 0.8333, 0.1626], ["Si", 0.0, 0.3333, 0.1626], ["C", 1.0, 0.5, 0.1761], ["C", 0.1667, 0.8333, 0.1761], ["C", 0.0, 0.0, 0.1761], ["C", 0.1667, 0.3333, 0.1761], ["C", 0.3333, 0.6667, 0.1761], ["C", 0.3333, 0.1667, 0.1761], ["C", 0.5, 0.5, 0.1761], ["C", 0.6667, 0.8333, 0.1761], ["C", 0.5, 1.0, 0.1761], ["C", 0.6667, 0.3333, 0.1761], ["C", 0.8333, 0.6667, 0.1761], ["C", 0.8333, 0.1667, 0.1761], ["Si", 1.0, 0.5, 0.2168], ["Si", 0.1667, 0.8333, 0.2168], ["Si", 0.0, 0.0, 0.2168], ["Si", 0.1667, 0.3333, 0.2168], ["Si", 0.3333, 0.6667, 0.2168], ["Si", 0.3333, 0.1667, 0.2168], ["Si", 0.5, 0.5, 0.2168], ["Si", 0.6667, 0.8333, 0.2168], ["Si", 0.5, 1.0, 0.2168], ["Si", 0.6667, 0.3333, 0.2168], ["Si", 0.8333, 0.6667, 0.2168], ["Si", 0.8333, 0.1667, 0.2168], ["C", 0.1667, 0.6667, 0.2304], ["C", 0.3333, 0.0, 0.2304], ["C", 0.1667, 0.1667, 0.2304], ["C", 0.3333, 0.5, 0.2304], ["C", 0.5, 0.8333, 0.2304], ["C", 0.5, 0.3333, 0.2304], ["C", 0.6667, 0.6667, 0.2304], ["C", 0.8333, 0.0, 0.2304], ["C", 0.6667, 0.1667, 0.2304], ["C", 0.8333, 0.5, 0.2304], ["C", 0.0, 0.8333, 0.2304], ["C", 0.0, 0.3333, 0.2304], ["H", 0.1667, 0.6667, 0.2535], ["H", 0.3333, 0.0, 0.2535], ["H", 0.1667, 0.1667, 0.2535], ["H", 0.3333, 0.5, 0.2535], ["H", 0.5, 0.8333, 0.2535], ["H", 0.5, 0.3333, 0.2535], ["H", 0.6667, 0.6667, 0.2535], ["H", 0.8333, 0.0, 0.2535], ["H", 0.6667, 0.1667, 0.2535], ["H", 0.8333, 0.5, 0.2535], ["H", 0.0, 0.8333, 0.2535], ["H", 0.0, 0.3333, 0.2535], ["O", 0.1085, 0.6646, 0.726], ["O", 0.4034, 0.0654, 0.9047], ["O", 0.6764, 0.8516, 0.6255], ["Ta", 0.3811, 0.5511, 0.6551], ["O", 0.8716, 0.5625, 0.7743], ["Ta", 0.6904, 0.1811, 0.6999], ["O", 0.0936, 0.9369, 0.8504], ["O", 0.1912, 0.232, 0.8361], ["O", 0.6495, 0.3347, 0.965], ["O", 0.5458, 0.8553, 0.9133], ["O", 0.3271, 0.868, 0.6821], ["O", 0.0497, 0.0861, 0.7339], ["Ta", 0.7116, 0.7156, 0.6987], ["O", 0.4024, 0.185, 0.8558], ["O", 0.3198, 0.1605, 0.6267], ["O", 0.1404, 0.7999, 0.9006], ["Ta", 0.4531, 0.0534, 0.7656], ["Ta", 0.3648, 0.0215, 0.6558], ["O", 0.5343, 0.3233, 0.9183], ["O", 0.5334, 0.6793, 0.6773], ["O", 0.3247, 0.6684, 0.9658], ["O", 0.5701, 0.4453, 0.7685], ["O", 0.1391, 0.8105, 0.9634], ["O", 0.1766, 0.6114, 0.785], ["O", 0.8424, 0.69, 0.7248], ["O", 0.4349, 0.5976, 0.7881], ["O", 0.1044, 0.567, 0.9159], ["O", 0.2805, 0.023, 0.7446], ["Ta", 0.1979, 0.5114, 0.9427], ["O", 0.8735, 0.0227, 0.8225], ["O", 0.4824, 0.5088, 0.6254], ["O", 0.8517, 0.8541, 0.6675], ["O", 0.8392, 0.16, 0.6254], ["O", 0.931, 0.8052, 0.9211], ["Ta", 0.0039, 0.8335, 0.6511], ["O", 0.9918, 0.6797, 0.6703], ["O", 0.7591, 0.729, 0.8437], ["O", 0.1518, 0.3405, 0.9645], ["O", 0.6706, 0.8646, 0.9637], ["O", 0.7588, 0.895, 0.7142], ["Ga", 0.7901, 0.0046, 0.6496], ["O", 0.1686, 0.8565, 0.6251], ["O", 0.8608, 0.6844, 0.6236], ["O", 0.5817, 0.6115, 0.7314], ["O", 0.8345, 0.5255, 0.9196], ["O", 0.382, 0.159, 0.7907], ["Ta", 0.3766, 0.7262, 0.7759], ["O", 0.5962, 0.1207, 0.7956], ["Ta", 0.4075, 0.4665, 0.7544], ["O", 0.6025, 0.8838, 0.8465], ["Ta", 0.0169, 0.6745, 0.9326], ["O", 0.087, 0.0199, 0.7892], ["O", 0.3346, 0.5174, 0.9184], ["O", 0.5729, 0.8682, 0.7947], ["O", 0.5129, 0.0218, 0.9623], ["O", 0.816, 0.1555, 0.9644], ["O", 0.9711, 0.5011, 0.6262], ["Ga", 0.9115, 0.0786, 0.712], ["O", 0.0172, 0.5198, 0.965], ["O", 0.4733, 0.6075, 0.8662], ["O", 0.505, 0.1626, 0.6767], ["O", 0.7566, 0.7641, 0.7844], ["Ta", 0.6617, 0.4996, 0.938], ["O", 0.9872, 0.1339, 0.6731], ["O", 0.0126, 0.0174, 0.9656], ["O", 0.156, 0.0739, 0.9021], ["O", 0.7076, 0.5604, 0.6733], ["O", 0.2506, 0.5794, 0.682], ["Ta", 0.6208, 0.5644, 0.8627], ["O", 0.6303, 0.144, 0.8522], ["Ta", 0.2853, 0.7174, 0.7099], ["O", 0.5226, 0.455, 0.8287], ["O", 0.6777, 0.0347, 0.6766], ["Ta", 0.2334, 0.9617, 0.8776], ["Ga", 0.0443, 0.6107, 0.7623], ["O", 0.3335, 0.65, 0.626], ["Ta", 0.9957, 0.9952, 0.9256], ["O", 0.1668, 0.3204, 0.6239], ["Ga", 0.4665, 0.1549, 0.9427], ["Ta", 0.8197, 0.496, 0.6534], ["Ta", 0.367, 0.2708, 0.8218], ["Ta", 0.516, 0.9803, 0.8274], ["O", 0.4152, 0.8615, 0.7422], ["O", 0.6794, 0.3691, 0.6253], ["O", 0.3296, 0.1617, 0.9646], ["Ta", 0.1614, 0.1883, 0.6528], ["O", 0.8488, 0.0322, 0.9139], ["O", 0.4752, 0.0043, 0.6255], ["O", 0.8016, 0.3619, 0.6811], ["O", 0.3189, 0.3079, 0.7308], ["O", 0.2806, 0.3192, 0.7833], ["O", 0.635, 0.61, 0.9066], ["Ga", 0.4913, 0.6743, 0.9034], ["Ta", 0.7138, 0.8478, 0.8186], ["O", 0.8496, 0.2046, 0.7206], ["O", 0.5264, 0.512, 0.9646], ["Ta", 0.5759, 0.2203, 0.8829], ["O", 0.3565, 0.8877, 0.7944], ["O", 0.6718, 0.1647, 0.9123], ["Ta", 0.1998, 0.1332, 0.7587], ["O", 0.3509, 0.9169, 0.8516], ["O", 0.3017, 0.3538, 0.6711], ["O", 0.0147, 0.0102, 0.624], ["O", 0.8285, 0.6437, 0.965], ["Ga", 0.0543, 0.0458, 0.8264], ["O", 0.6721, 0.4173, 0.8707], ["Ta", 0.7419, 0.6197, 0.7602], ["O", 0.5786, 0.154, 0.7342], ["O", 0.3321, 0.6008, 0.7388], ["O", 0.1724, 0.014, 0.6688], ["Ta", 0.6831, 0.0156, 0.9349]]}, "structure_after_r2scan": {"lattice_angstrom": [[9.228, 5.328, 0.0], [-9.228, 5.328, 0.0], [0.0, 0.0, 46.445]], "sites_fractional": [["Si", 0.9957, 0.4993, 0.5915], ["Si", 0.1685, 0.8353, 0.5896], ["Si", 0.0012, 0.0011, 0.5885], ["Si", 0.1661, 0.3322, 0.5889], ["Si", 0.3334, 0.6639, 0.5907], ["Si", 0.3325, 0.1656, 0.5905], ["Si", 0.4988, 0.5003, 0.5901], ["Si", 0.6698, 0.8366, 0.591], ["Si", 0.498, 0.9996, 0.5902], ["Si", 0.6681, 0.3371, 0.5902], ["Si", 0.836, 0.6683, 0.5884], ["Si", 0.8349, 0.1656, 0.591], ["C", 0.1664, 0.6661, 0.5781], ["C", 0.3336, 0.0012, 0.5763], ["C", 0.1681, 0.1671, 0.576], ["C", 0.3327, 0.4992, 0.5761], ["C", 0.4999, 0.8331, 0.5776], ["C", 0.499, 0.3329, 0.5775], ["C", 0.667, 0.6673, 0.5773], ["C", 0.8347, 0.0006, 0.576], ["C", 0.6669, 0.1675, 0.5779], ["C", 0.8331, 0.5008, 0.5757], ["C", 0.0021, 0.8349, 0.5758], ["C", 0.9999, 0.3347, 0.5773], ["Si", 0.1664, 0.6662, 0.5365], ["Si", 0.3333, 0.0003, 0.5358], ["Si", 0.1671, 0.1667, 0.5355], ["Si", 0.3331, 0.4999, 0.5357], ["Si", 0.4999, 0.8332, 0.5364], ["Si", 0.4996, 0.333, 0.5362], ["Si", 0.6665, 0.6667, 0.5362], ["Si", 0.8334, 0.0, 0.5358], ["Si", 0.6667, 0.1668, 0.5365], ["Si", 0.8333, 0.4998, 0.5356], ["Si", 0.0004, 0.8336, 0.5354], ["Si", 0.9998, 0.3337, 0.5363], ["C", 0.1667, 0.5, 0.5224], ["C", 0.3333, 0.8333, 0.5224], ["C", 0.1667, 1.0, 0.5224], ["C", 0.3333, 0.3333, 0.5224], ["C", 0.5, 0.6667, 0.5224], ["C", 0.5, 0.1667, 0.5224], ["C", 0.6667, 0.5, 0.5224], ["C", 0.8333, 0.8333, 0.5224], ["C", 0.6667, 1.0, 0.5224], ["C", 0.8333, 0.3333, 0.5224], ["C", 0.0, 0.6667, 0.5224], ["C", 0.0, 0.1667, 0.5224], ["Si", 0.1667, 0.5, 0.4816], ["Si", 0.3333, 0.8333, 0.4816], ["Si", 0.1667, 1.0, 0.4816], ["Si", 0.3333, 0.3333, 0.4816], ["Si", 0.5, 0.6667, 0.4816], ["Si", 0.5, 0.1667, 0.4816], ["Si", 0.6667, 0.5, 0.4816], ["Si", 0.8333, 0.8333, 0.4816], ["Si", 0.6667, 1.0, 0.4816], ["Si", 0.8333, 0.3333, 0.4816], ["Si", 0.0, 0.6667, 0.4816], ["Si", 0.0, 0.1667, 0.4816], ["C", 0.1667, 0.6667, 0.468], ["C", 0.3333, 0.0, 0.468], ["C", 0.1667, 0.1667, 0.468], ["C", 0.3333, 0.5, 0.468], ["C", 0.5, 0.8333, 0.468], ["C", 0.5, 0.3333, 0.468], ["C", 0.6667, 0.6667, 0.468], ["C", 0.8333, 0.0, 0.468], ["C", 0.6667, 0.1667, 0.468], ["C", 0.8333, 0.5, 0.468], ["C", 0.0, 0.8333, 0.468], ["C", 0.0, 0.3333, 0.468], ["Si", 0.1667, 0.6667, 0.4274], ["Si", 0.3333, 0.0, 0.4274], ["Si", 0.1667, 0.1667, 0.4274], ["Si", 0.3333, 0.5, 0.4274], ["Si", 0.5, 0.8333, 0.4274], ["Si", 0.5, 0.3333, 0.4274], ["Si", 0.6667, 0.6667, 0.4274], ["Si", 0.8333, 0.0, 0.4274], ["Si", 0.6667, 0.1667, 0.4274], ["Si", 0.8333, 0.5, 0.4274], ["Si", 0.0, 0.8333, 0.4274], ["Si", 0.0, 0.3333, 0.4274], ["C", 1.0, 0.5, 0.414], ["C", 0.1667, 0.8333, 0.414], ["C", 0.0, 0.0, 0.414], ["C", 0.1667, 0.3333, 0.414], ["C", 0.3333, 0.6667, 0.414], ["C", 0.3333, 0.1667, 0.414], ["C", 0.5, 0.5, 0.414], ["C", 0.6667, 0.8333, 0.414], ["C", 0.5, 1.0, 0.414], ["C", 0.6667, 0.3333, 0.414], ["C", 0.8333, 0.6667, 0.414], ["C", 0.8333, 0.1667, 0.414], ["Si", 1.0, 0.5, 0.3732], ["Si", 0.1667, 0.8333, 0.3732], ["Si", 0.0, 0.0, 0.3732], ["Si", 0.1667, 0.3333, 0.3732], ["Si", 0.3333, 0.6667, 0.3732], ["Si", 0.3333, 0.1667, 0.3732], ["Si", 0.5, 0.5, 0.3732], ["Si", 0.6667, 0.8333, 0.3732], ["Si", 0.5, 1.0, 0.3732], ["Si", 0.6667, 0.3333, 0.3732], ["Si", 0.8333, 0.6667, 0.3732], ["Si", 0.8333, 0.1667, 0.3732], ["C", 0.1667, 0.6667, 0.3596], ["C", 0.3333, 0.0, 0.3596], ["C", 0.1667, 0.1667, 0.3596], ["C", 0.3333, 0.5, 0.3596], ["C", 0.5, 0.8333, 0.3596], ["C", 0.5, 0.3333, 0.3596], ["C", 0.6667, 0.6667, 0.3596], ["C", 0.8333, 0.0, 0.3596], ["C", 0.6667, 0.1667, 0.3596], ["C", 0.8333, 0.5, 0.3596], ["C", 0.0, 0.8333, 0.3596], ["C", 0.0, 0.3333, 0.3596], ["H", 0.1667, 0.6667, 0.3366], ["H", 0.3333, 0.0, 0.3366], ["H", 0.1667, 0.1667, 0.3366], ["H", 0.3333, 0.5, 0.3366], ["H", 0.5, 0.8333, 0.3366], ["H", 0.5, 0.3333, 0.3366], ["H", 0.6667, 0.6667, 0.3366], ["H", 0.8333, 0.0, 0.3366], ["H", 0.6667, 0.1667, 0.3366], ["H", 0.8333, 0.5, 0.3366], ["H", 0.0, 0.8333, 0.3366], ["H", 0.0, 0.3333, 0.3366], ["Si", 0.0002, 0.5004, 0.0006], ["Si", 0.1617, 0.8281, 0.9987], ["Si", 0.0008, 0.0005, 0.0009], ["Si", 0.1632, 0.3308, 0.0003], ["Si", 0.3332, 0.6674, 0.0013], ["Si", 0.3317, 0.1645, 0.9995], ["Si", 0.503, 0.4999, 0.9997], ["Si", 0.6684, 0.8365, 0.9993], ["Si", 0.5005, 0.0012, 0.9986], ["Si", 0.6653, 0.3319, 0.0011], ["Si", 0.8317, 0.6621, 0.0002], ["Si", 0.8306, 0.164, 0.9993], ["C", 0.1666, 0.6668, 0.0141], ["C", 0.3312, 0.9963, 0.0121], ["C", 0.1673, 0.167, 0.0135], ["C", 0.3339, 0.4989, 0.0128], ["C", 0.5005, 0.8349, 0.0128], ["C", 0.498, 0.3318, 0.0138], ["C", 0.6675, 0.6684, 0.0129], ["C", 0.8344, 0.0004, 0.0137], ["C", 0.6652, 0.1652, 0.0134], ["C", 0.8331, 0.498, 0.0141], ["C", 0.9982, 0.8314, 0.013], ["C", 0.9972, 0.3316, 0.0132], ["Si", 0.1666, 0.6671, 0.0543], ["Si", 0.333, 0.9988, 0.0535], ["Si", 0.167, 0.1671, 0.0542], ["Si", 0.3336, 0.4994, 0.054], ["Si", 0.5001, 0.8341, 0.0539], ["Si", 0.4993, 0.3329, 0.0541], ["Si", 0.667, 0.6673, 0.0538], ["Si", 0.8335, 1.0, 0.0541], ["Si", 0.6663, 0.1662, 0.054], ["Si", 0.8334, 0.4994, 0.0544], ["Si", 0.9995, 0.8327, 0.0539], ["Si", 0.9989, 0.3326, 0.054], ["C", 0.1667, 0.5, 0.0676], ["C", 0.3333, 0.8333, 0.0676], ["C", 0.1667, 1.0, 0.0676], ["C", 0.3333, 0.3333, 0.0676], ["C", 0.5, 0.6667, 0.0676], ["C", 0.5, 0.1667, 0.0676], ["C", 0.6667, 0.5, 0.0676], ["C", 0.8333, 0.8333, 0.0676], ["C", 0.6667, 1.0, 0.0676], ["C", 0.8333, 0.3333, 0.0676], ["C", 0.0, 0.6667, 0.0676], ["C", 0.0, 0.1667, 0.0676], ["Si", 0.1667, 0.5, 0.1084], ["Si", 0.3333, 0.8333, 0.1084], ["Si", 0.1667, 1.0, 0.1084], ["Si", 0.3333, 0.3333, 0.1084], ["Si", 0.5, 0.6667, 0.1084], ["Si", 0.5, 0.1667, 0.1084], ["Si", 0.6667, 0.5, 0.1084], ["Si", 0.8333, 0.8333, 0.1084], ["Si", 0.6667, 1.0, 0.1084], ["Si", 0.8333, 0.3333, 0.1084], ["Si", 0.0, 0.6667, 0.1084], ["Si", 0.0, 0.1667, 0.1084], ["C", 0.1667, 0.6667, 0.122], ["C", 0.3333, 0.0, 0.122], ["C", 0.1667, 0.1667, 0.122], ["C", 0.3333, 0.5, 0.122], ["C", 0.5, 0.8333, 0.122], ["C", 0.5, 0.3333, 0.122], ["C", 0.6667, 0.6667, 0.122], ["C", 0.8333, 0.0, 0.122], ["C", 0.6667, 0.1667, 0.122], ["C", 0.8333, 0.5, 0.122], ["C", 0.0, 0.8333, 0.122], ["C", 0.0, 0.3333, 0.122], ["Si", 0.1667, 0.6667, 0.1626], ["Si", 0.3333, 0.0, 0.1626], ["Si", 0.1667, 0.1667, 0.1626], ["Si", 0.3333, 0.5, 0.1626], ["Si", 0.5, 0.8333, 0.1626], ["Si", 0.5, 0.3333, 0.1626], ["Si", 0.6667, 0.6667, 0.1626], ["Si", 0.8333, 0.0, 0.1626], ["Si", 0.6667, 0.1667, 0.1626], ["Si", 0.8333, 0.5, 0.1626], ["Si", 0.0, 0.8333, 0.1626], ["Si", 0.0, 0.3333, 0.1626], ["C", 1.0, 0.5, 0.1761], ["C", 0.1667, 0.8333, 0.1761], ["C", 0.0, 0.0, 0.1761], ["C", 0.1667, 0.3333, 0.1761], ["C", 0.3333, 0.6667, 0.1761], ["C", 0.3333, 0.1667, 0.1761], ["C", 0.5, 0.5, 0.1761], ["C", 0.6667, 0.8333, 0.1761], ["C", 0.5, 1.0, 0.1761], ["C", 0.6667, 0.3333, 0.1761], ["C", 0.8333, 0.6667, 0.1761], ["C", 0.8333, 0.1667, 0.1761], ["Si", 1.0, 0.5, 0.2168], ["Si", 0.1667, 0.8333, 0.2168], ["Si", 0.0, 0.0, 0.2168], ["Si", 0.1667, 0.3333, 0.2168], ["Si", 0.3333, 0.6667, 0.2168], ["Si", 0.3333, 0.1667, 0.2168], ["Si", 0.5, 0.5, 0.2168], ["Si", 0.6667, 0.8333, 0.2168], ["Si", 0.5, 1.0, 0.2168], ["Si", 0.6667, 0.3333, 0.2168], ["Si", 0.8333, 0.6667, 0.2168], ["Si", 0.8333, 0.1667, 0.2168], ["C", 0.1667, 0.6667, 0.2304], ["C", 0.3333, 0.0, 0.2304], ["C", 0.1667, 0.1667, 0.2304], ["C", 0.3333, 0.5, 0.2304], ["C", 0.5, 0.8333, 0.2304], ["C", 0.5, 0.3333, 0.2304], ["C", 0.6667, 0.6667, 0.2304], ["C", 0.8333, 0.0, 0.2304], ["C", 0.6667, 0.1667, 0.2304], ["C", 0.8333, 0.5, 0.2304], ["C", 0.0, 0.8333, 0.2304], ["C", 0.0, 0.3333, 0.2304], ["H", 0.1667, 0.6667, 0.2535], ["H", 0.3333, 0.0, 0.2535], ["H", 0.1667, 0.1667, 0.2535], ["H", 0.3333, 0.5, 0.2535], ["H", 0.5, 0.8333, 0.2535], ["H", 0.5, 0.3333, 0.2535], ["H", 0.6667, 0.6667, 0.2535], ["H", 0.8333, 0.0, 0.2535], ["H", 0.6667, 0.1667, 0.2535], ["H", 0.8333, 0.5, 0.2535], ["H", 0.0, 0.8333, 0.2535], ["H", 0.0, 0.3333, 0.2535], ["O", 0.1102, 0.6436, 0.7247], ["O", 0.4003, 0.0405, 0.9043], ["O", 0.6799, 0.8466, 0.6257], ["Ta", 0.3753, 0.5365, 0.6538], ["O", 0.8662, 0.5301, 0.771], ["Ta", 0.6926, 0.1694, 0.6996], ["O", 0.0858, 0.915, 0.8498], ["O", 0.1875, 0.2072, 0.834], ["O", 0.6559, 0.3323, 0.9659], ["O", 0.555, 0.8383, 0.913], ["O", 0.3279, 0.8501, 0.6813], ["O", 0.0395, 0.0529, 0.7329], ["Ta", 0.706, 0.7031, 0.698], ["O", 0.3933, 0.1596, 0.8559], ["O", 0.3191, 0.1536, 0.6268], ["O", 0.1342, 0.7882, 0.9006], ["Ta", 0.4539, 0.0227, 0.7654], ["Ta", 0.3638, 0.0067, 0.6559], ["O", 0.5329, 0.2997, 0.9188], ["O", 0.5206, 0.6637, 0.6782], ["O", 0.3249, 0.6622, 0.9656], ["O", 0.5656, 0.4132, 0.7655], ["O", 0.139, 0.806, 0.9633], ["O", 0.1695, 0.5773, 0.7834], ["O", 0.8396, 0.6799, 0.7239], ["O", 0.4187, 0.5547, 0.7861], ["O", 0.1055, 0.5625, 0.9162], ["O", 0.2798, 0.9937, 0.7443], ["Ta", 0.1985, 0.5052, 0.9428], ["O", 0.867, 0.9928, 0.8202], ["O", 0.4847, 0.5018, 0.6253], ["O", 0.8525, 0.844, 0.6685], ["O", 0.8422, 0.1589, 0.6255], ["O", 0.9273, 0.7949, 0.9217], ["Ta", 0.0037, 0.824, 0.6513], ["O", 0.9913, 0.6704, 0.6704], ["O", 0.7573, 0.7034, 0.8448], ["O", 0.1521, 0.3358, 0.9648], ["O", 0.6695, 0.856, 0.9645], ["O", 0.7486, 0.8795, 0.7145], ["Ga", 0.7979, 0.0022, 0.6485], ["O", 0.1698, 0.8503, 0.6253], ["O", 0.8613, 0.6783, 0.6238], ["O", 0.5787, 0.5875, 0.7305], ["O", 0.8336, 0.5133, 0.92], ["O", 0.3891, 0.1282, 0.7917], ["Ta", 0.3694, 0.6924, 0.7746], ["O", 0.5985, 0.0786, 0.7944], ["Ta", 0.4033, 0.4354, 0.7519], ["O", 0.6008, 0.8573, 0.8468], ["Ta", 0.0131, 0.6646, 0.9335], ["O", 0.0869, 0.9899, 0.7881], ["O", 0.3326, 0.507, 0.9182], ["O", 0.5582, 0.8205, 0.7957], ["O", 0.5113, 0.0135, 0.9619], ["O", 0.8135, 0.147, 0.9644], ["O", 0.9706, 0.4947, 0.6263], ["Ga", 0.9065, 0.061, 0.7113], ["O", 0.0169, 0.5141, 0.9652], ["O", 0.4686, 0.5802, 0.8654], ["O", 0.5033, 0.1469, 0.6774], ["O", 0.7481, 0.7252, 0.7851], ["Ta", 0.6593, 0.4796, 0.9391], ["O", 0.9897, 0.1234, 0.6731], ["O", 0.0135, 0.0107, 0.9657], ["O", 0.16, 0.0599, 0.9018], ["O", 0.7066, 0.5542, 0.672], ["O", 0.2348, 0.5533, 0.68], ["Ta", 0.616, 0.5357, 0.8627], ["O", 0.6178, 0.1141, 0.8512], ["Ta", 0.2847, 0.6935, 0.708], ["O", 0.5195, 0.4273, 0.8282], ["O", 0.684, 0.0266, 0.6762], ["Ta", 0.2285, 0.9444, 0.8766], ["Ga", 0.0404, 0.5794, 0.7603], ["O", 0.3352, 0.6459, 0.6259], ["Ta", 0.001, 0.9866, 0.9259], ["O", 0.1728, 0.3207, 0.6247], ["Ga", 0.4477, 0.1291, 0.9417], ["Ta", 0.8187, 0.4858, 0.6529], ["Ta", 0.3647, 0.2433, 0.8206], ["Ta", 0.5081, 0.9461, 0.8275], ["O", 0.4153, 0.8323, 0.7418], ["O", 0.6776, 0.3602, 0.6254], ["O", 0.3262, 0.1546, 0.9645], ["Ta", 0.1653, 0.1801, 0.6525], ["O", 0.8544, 0.025, 0.915], ["O", 0.4768, 0.9973, 0.6255], ["O", 0.7978, 0.3546, 0.6818], ["O", 0.3094, 0.2739, 0.7289], ["O", 0.2809, 0.2831, 0.7812], ["O", 0.6286, 0.5837, 0.9059], ["Ga", 0.4927, 0.6556, 0.9023], ["Ta", 0.7092, 0.8147, 0.8187], ["O", 0.8539, 0.1945, 0.7202], ["O", 0.5271, 0.504, 0.9645], ["Ta", 0.5737, 0.1941, 0.883], ["O", 0.3511, 0.8538, 0.7937], ["O", 0.6748, 0.1469, 0.9109], ["Ta", 0.1935, 0.1005, 0.7566], ["O", 0.3427, 0.8882, 0.8511], ["O", 0.3059, 0.342, 0.6714], ["O", 0.0125, 0.0041, 0.6244], ["O", 0.8269, 0.6347, 0.9651], ["Ga", 0.0496, 0.0215, 0.8245], ["O", 0.6689, 0.3908, 0.8707], ["Ta", 0.7375, 0.5918, 0.7584], ["O", 0.5781, 0.1283, 0.7341], ["O", 0.3283, 0.572, 0.7366], ["O", 0.1746, 0.0049, 0.6688], ["Ta", 0.6853, 0.001, 0.9355]]}, "definitions": "The barrier for holes is the channel's valence edge less the insulator's, and that for electrons is the insulator's conduction edge less the channel's. By our own rule, the glass's valence edge passes over one filled level for every 20 anions, which in oxides usually puts it 0.2 to 0.7 eV under the highest, and with nitrogen can put it further. Its conduction edge passes over up to as many empty levels that are spread over fewer than ten atoms.", "run_times": ["r²SCAN and HSE06 on the channel's crystal (8 atoms): 8 s on 16 vCPUs (Intel Xeon).", "melt, quench and vibrations of the glass with PET-MAD, 6 runs (99 atoms): 1,839 to 2,091 s each on 4 vCPUs (AMD EPYC).", "r²SCAN relaxation of the glass in the DFT code, 6 runs (99 atoms): 209 to 669 s each on 16 vCPUs (AMD EPYC, Intel Xeon).", "levels of the glass in the DFT code, once with HSE06 and twice with dielectric-dependent PBE0, 6 runs (99 atoms): 285 to 848 s each on 16 vCPUs (AMD EPYC).", "melt and quench of the insulator on the channel with PET-MAD, 10 runs (279 atoms): 1,300 to 1,886 s each on 16 vCPUs (AMD EPYC).", "r²SCAN relaxation of the stack in the DFT code, 10 runs (375 atoms): 225 to 409 s each on 16 vCPUs (AMD EPYC)."]}